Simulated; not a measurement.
{"formula": "ZnNi2O3(O2)", "space_group": "Pmmn", "property": "one free layer's structure and bands, and the energy to peel it off the crystal", "method": {"name": "r²SCAN+U+rVV10 (U = 2.4 eV on Ni)", "program": "dft", "known_error": "Layers with moments or a Hubbard U are all but untested against measurement, and in our tests of r²SCAN+rVV10 on others its exfoliation energies lay within the wide scatter of measurements for three crystals and 35% under the one measurement for a fourth, and of gapless layers only graphene has been compared, whose work function it put 0.3 eV too low."}, "notes": ["The layer's gap and levels depend on the Hubbard U, and on the program: in our tests on three such layers, two programs' gaps differed by 0.03 to 0.5 eV.", "The layer's values leave out spin–orbit coupling.", "The free layer keeps the order of spins that it has within the crystal, though the crystal as a whole is antiferromagnetic, and no other was tried.", "The shortest contact between the crystal's layers is O–O.", "The layer was relaxed with about 14 Å of vacuum between its images, keeping its symmetry, and wasn't tested for distortions or unstable vibrations. Its cell is converged to about 0.3% by its stress, with any steps made between relaxations in fixed cells.", "The space group and the ground state are the bulk crystal's, as are the sizes of the errors in the later notes, though their warnings about the method hold for the layer too.", "The remaining notes are on the crystal's structure and ground state.", "r²SCAN+U+rVV10 can choose the wrong magnetic order, or give one to a crystal that really has none."], "caution": "Some of these results are doubtful; see the notes after them.", "structure": {"free_layer": {"layer_group_in_its_standard_setting": "pmmn", "cell": {"a": 3.827, "b": 10.482, "gamma": 90.0}, "columns": ["element", "x", "y", "height_Å", "moment_within_its_sphere_μB"], "atoms": [["Zn", 0.75, 0.25, -1.377, 0.02], ["Zn", 0.25, 0.75, 1.377, 0.02], ["Ni", 0.25, 0.0972, -0.118, -1.41], ["Ni", 0.25, 0.4028, -0.118, -1.41], ["Ni", 0.75, 0.5972, 0.118, -1.41], ["Ni", 0.75, 0.9028, 0.118, -1.41], ["O", 0.75, 0.6881, -1.601, -0.37], ["O", 0.75, 0.8119, -1.601, -0.37], ["O", 0.25, 0.25, -1.281, 0.03], ["O", 0.75, 0.0803, -0.43, 0.04], ["O", 0.75, 0.4197, -0.43, 0.04], ["O", 0.25, 0.5803, 0.43, 0.04], ["O", 0.25, 0.9197, 0.43, 0.04], ["O", 0.75, 0.75, 1.281, 0.03], ["O", 0.25, 0.1881, 1.601, -0.37], ["O", 0.25, 0.3119, 1.601, -0.37]], "relaxed_in": "r²SCAN+U+rVV10 (U = 2.4 eV on Ni)"}, "bulk_crystal": {"origin_choice": 2, "cell": {"a": 3.778, "b": 10.46, "c": 5.573}, "sites": [["Zn", "2a", 0.25, 0.25, 0.2717], ["Ni", "4e", 0.25, 0.5974, 0.9827], ["O", "2b", 0.25, 0.75, 0.788], ["O", "4e", 0.25, 0.0793, 0.0831], ["O", "4e", 0.25, 0.6869, 0.2949]], "relaxed_in": "r²SCAN+U+rVV10 (U = 2.4 eV on Ni)", "starting_structure": "a calculated one from the Alexandria database"}}, "values": {"exfoliation_energy_meV_per_Å2": 19.9, "exfoliation_energy_meV_per_atom": 49, "exfoliation_energy_without_relaxing_the_layer_meV_per_Å2": 25.0, "exfoliation_energy_from_a_better_stacking_meV_per_Å2": 46.9, "layer_band_gap_eV": 0.0, "layer_states_at_fermi_level_per_eV_per_atom": 0.32, "layer_gap_of_one_spin_eV": 2.11, "layer_work_function_eV": 5.67, "layer_magnetic_order": "ferromagnetic", "layer_net_moment_μB_per_formula_unit": 4.0, "layer_thickness_between_outermost_nuclei_Å": 3.2, "layer_strain_when_freed_percent": {"least": 0.2, "greatest": 1.3}, "layer_spacing_in_the_crystal_Å": 5.57, "shortest_contact_between_layers_Å": 2.83}, "ground_state": {"method": "r²SCAN+U+rVV10", "program": "dft", "energy_above_hull_meV_per_atom": 325, "magnetic_order": "antiferromagnetic", "kind_of_order_is_decided_in_this_method": false}, "notes_on_the_results": {"notes": ["By an estimate from runs of rigid layers, the crystal would gain 27.0 meV/Å² by sliding its layers to another stacking.", "The layer is a half-metal, whose Fermi level lies in the gap of one spin.", "Its electrons with a Hubbard U keep the orbitals that they fill in the crystal.", "The remaining notes are on the crystal's structure and ground state.", "The magnetic order is undecided, since the lowest states are too close to rank with confidence.", "The crystal's O₂ or O₃ groups have unpaired electrons, which r²SCAN+U+rVV10 spreads into a band. The superoxides of K, Rb and Cs are really insulators (Kováčik et al., 2012, arXiv:1206.1423), and this crystal may well be one too."]}, "run_times": {"this_property": ["r²SCAN+U+rVV10 single point, 33 runs (spin-polarised): from 77 s (16 atoms, 90 k-points, cell with vacuum) to 16 min (32 atoms, 540 k-points) on 16 vCPUs (AMD EPYC), summing to 3.7 h.", "r²SCAN+U+rVV10 single point, 17 runs (32 atoms, 540 k-points, spin-polarised): 5.1 to 6.3 min each on 32 vCPUs (AMD EPYC), summing to 1.7 h.", "r²SCAN+U+rVV10 relaxation in a fixed cell, 4 runs (16 atoms, 90 k-points, spin-polarised, cell with vacuum): from 96 s (4 steps) to 2.6 min (5 steps) on 16 vCPUs (AMD EPYC), summing to 8.8 min.", "r²SCAN+U+rVV10 single point with band energies, 3 runs (16 atoms, 90 k-points, spin-polarised, cell with vacuum): from 1.8 min (bands at 19 k-points) to 2.5 min (bands at 96 k-points) on 16 vCPUs (AMD EPYC), summing to 6.1 min.", "Together these used 116 vCPU-hours."]}}